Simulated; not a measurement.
{"material": "amorphous Al₀.₇Nb₀.₃O₁.₈ on Ga₂AsSb", "family": "amorphous insulators on silicon, germanium and other cubic channels", "design": {"channel": "Ga2AsSb", "host": "Al", "guest": "Nb", "share": 0.3, "nitrogen": 0}, "what": "one periodic stack of amorphous Al₀.₇Nb₀.₃O₁.₈ and Ga₂AsSb(001), with two interfaces", "formula": "Al39Ga48Nb17As20O113Sb20", "method": "A stack is periodic, with two abrupt interfaces on Ga₂AsSb(001), and has no native oxide, interlayer, hydrogen or fixed charge. Both of the channel's faces end in Ga. The insulator has just enough extra anions to take the electrons of the faces' cut bonds. The channel is an unstrained, ordered cell of eight atoms, and not a random alloy. The insulator was melted and quenched between the faces by the learned potential PET-MAD, with every mass set to 25 u, under restraints that keep the channel whole, its back bonds free of anions, the anions apart and the film unpolarised. Then r²SCAN relaxed it for up to about eight steps at one k-point, with the channel's inner planes held, and lined up the two sides by the potentials at their atoms. The insulator's edges are medians over 6 cells of the glass alone, which PET-MAD quenched and r²SCAN relaxed. They are from PBE0 with 1/ε∞ of exact exchange, in one snapshot of PET-MAD's zero-point and 300 K vibrations. The channel's edges are HSE06's at r²SCAN's lattice, with the valence edge raised as spin–orbit coupling raises r²SCAN's. The code is our DFT code, but for the channel's lattice and spin–orbit shift and the glass's ε∞, which are VASP's.", "check_against_measurements": {"summary": "This method failed its check, against internal photoemission from one group on 12 channels and photoemission from seven groups on silicon. Between channels, a change in the insulator's conduction edge over the channel's valence edge was 0.68 eV off (root mean square), where 0.5 was allowed and predicting no change gives 0.70. A change of insulator was 0.69 eV off for electrons, against 0.64, and 0.87 for holes, against 0.92. Without silica, both were about twice as far off as predicting no change. Against internal photoemission, the conduction edges of insulators other than silica lay 0.5 eV too low on silicon, on average, and 0.5 eV too high on germanium. Barriers for holes were 0.7 eV too high on average, and Al₂O₃'s and HfO₂'s on silicon 0.9 to 2.3 eV too high. Nine of the alloy channels weren't compared, SiGe among them. The channel's gap, which the barrier for electrons subtracts, is unchecked, as are the density, the permittivity and the bonds.", "properties": {}}, "caveats": ["The potential feels no long-range field, and it sets where the ions near the interface end up, and so the interface's dipole. Melting eight pairs again in r²SCAN moved their mean barriers by up to 0.7 eV, and the standard errors leave that out.", "A stack has a gap if r²SCAN gives it over 0.3 eV at its one k-point. The others are averaged in, and the mean is unsound if they are the majority.", "By our own rule, a cell is partly crystallised if its cations' strongest Bragg peak is over half a perfect crystal's. Glassy ones have 0.15 to 0.4 of it, and some lie between.", "The hybrid's gaps of these glasses can miss those of real films by about 2 eV either way. Silica's is 9.9 eV against a measured 8.9 (Afanas'ev and Stesmans, 2000)."], "this_stack": {"electron_barrier_ev": 1.926, "hole_barrier_ev": 3.659, "r2scan_gap_at_one_k_point_ev": 1.36}, "mean_of_all_stacks": {"electron_barrier_ev": 1.776, "hole_barrier_ev": 3.812, "percent_with_a_gap": 100.0}, "partly_crystallised": false, "strongest_bragg_peak_of_the_cations": 0.135, "mean_atom_of_the_channel_faces": {"bonds_to_insulator_anions": 2.125, "bonds_to_insulator_cations": 0.312, "bonds_along_the_face": 0.0, "share_with_under_four_bonds": 0.0}, "largest_force_left_ev_angstrom": 0.058, "quench_ps": 14.1, "structure_from_learned_potential": {"lattice_angstrom": [[11.814, 0.0, 0.0], [0.0, 11.814, 0.0], [0.0, 0.0, 33.954]], "sites_fractional": [["Ga", 0.9548, 0.9607, 0.4265], ["Ga", 0.2191, 0.2692, 0.4373], ["Ga", 0.0148, 0.5016, 0.4293], ["Ga", 0.219, 0.729, 0.4248], ["Ga", 0.5044, 0.0173, 0.4368], ["Ga", 0.7105, 0.2378, 0.4391], ["Ga", 0.528, 0.4996, 0.4278], ["Ga", 0.7222, 0.7373, 0.4406], ["As", 0.1231, 0.378, 0.3856], ["Sb", 0.3611, 0.135, 0.3959], ["As", 0.1129, 0.8726, 0.3882], ["Sb", 0.3756, 0.6175, 0.3892], ["As", 0.627, 0.3651, 0.3876], ["Sb", 0.8647, 0.1347, 0.3939], ["As", 0.613, 0.872, 0.3958], ["Sb", 0.8606, 0.6207, 0.3939], ["Ga", 0.0057, 0.2463, 0.3475], ["Ga", 0.2382, 0.0016, 0.349], ["Ga", 0.9984, 0.7406, 0.3479], ["Ga", 0.2407, 0.4996, 0.3452], ["Ga", 0.502, 0.2443, 0.3479], ["Ga", 0.7364, 0.9989, 0.3507], ["Ga", 0.507, 0.7511, 0.3487], ["Ga", 0.7408, 0.4973, 0.3471], ["As", 0.125, 0.125, 0.3044], ["Sb", 0.375, 0.375, 0.3044], ["As", 0.125, 0.625, 0.3044], ["Sb", 0.375, 0.875, 0.3044], ["As", 0.625, 0.125, 0.3044], ["Sb", 0.875, 0.375, 0.3044], ["As", 0.625, 0.625, 0.3044], ["Sb", 0.875, 0.875, 0.3044], ["Ga", 0.0087, 0.0, 0.2609], ["Ga", 0.2413, 0.25, 0.2609], ["Ga", 0.0087, 0.5, 0.2609], ["Ga", 0.2413, 0.75, 0.2609], ["Ga", 0.5087, 0.0, 0.2609], ["Ga", 0.7413, 0.25, 0.2609], ["Ga", 0.5087, 0.5, 0.2609], ["Ga", 0.7413, 0.75, 0.2609], ["As", 0.125, 0.375, 0.2175], ["Sb", 0.375, 0.125, 0.2175], ["As", 0.125, 0.875, 0.2175], ["Sb", 0.375, 0.625, 0.2175], ["As", 0.625, 0.375, 0.2175], ["Sb", 0.875, 0.125, 0.2175], ["As", 0.625, 0.875, 0.2175], ["Sb", 0.875, 0.625, 0.2175], ["Ga", 0.0087, 0.25, 0.174], ["Ga", 0.2413, 0.0, 0.174], ["Ga", 0.0087, 0.75, 0.174], ["Ga", 0.2413, 0.5, 0.174], ["Ga", 0.5087, 0.25, 0.174], ["Ga", 0.7413, 0.0, 0.174], ["Ga", 0.5087, 0.75, 0.174], ["Ga", 0.7413, 0.5, 0.174], ["As", 0.125, 0.125, 0.1305], ["Sb", 0.375, 0.375, 0.1305], ["As", 0.125, 0.625, 0.1305], ["Sb", 0.375, 0.875, 0.1305], ["As", 0.625, 0.125, 0.1305], ["Sb", 0.875, 0.375, 0.1305], ["As", 0.625, 0.625, 0.1305], ["Sb", 0.875, 0.875, 0.1305], ["Ga", 0.0148, 0.998, 0.0885], ["Ga", 0.2406, 0.2474, 0.0882], ["Ga", 0.004, 0.513, 0.0852], ["Ga", 0.2414, 0.7468, 0.087], ["Ga", 0.5059, 0.0075, 0.0864], ["Ga", 0.7331, 0.2551, 0.0893], ["Ga", 0.5083, 0.5056, 0.0866], ["Ga", 0.7431, 0.7514, 0.0847], ["As", 0.1269, 0.3756, 0.0477], ["Sb", 0.3732, 0.1335, 0.0419], ["As", 0.1397, 0.8865, 0.0457], ["Sb", 0.3743, 0.628, 0.042], ["As", 0.6305, 0.3849, 0.0446], ["Sb", 0.869, 0.123, 0.0513], ["As", 0.6236, 0.8846, 0.0439], ["Sb", 0.8935, 0.6566, 0.0373], ["Ga", 0.9821, 0.2695, 0.0126], ["Ga", 0.2785, 0.976, 0.9987], ["Ga", 0.0235, 0.8268, 0.9909], ["Ga", 0.2589, 0.4729, 0.0036], ["Ga", 0.4932, 0.2782, 0.0019], ["Ga", 0.721, 0.0339, 0.0042], ["Ga", 0.4824, 0.7887, 0.0026], ["Ga", 0.7832, 0.4884, 0.007], ["O", 0.9523, 0.8624, 0.8595], ["O", 0.2541, 0.186, 0.8844], ["O", 0.3462, 0.4815, 0.7277], ["Al", 0.1173, 0.5546, 0.5708], ["Nb", 0.5202, 0.978, 0.779], ["O", 0.6184, 0.1164, 0.4567], ["O", 0.7269, 0.2887, 0.7509], ["Nb", 0.0308, 0.6953, 0.7416], ["O", 0.9361, 0.2812, 0.7707], ["O", 0.1481, 0.1693, 0.6798], ["Al", 0.9333, 0.7808, 0.8199], ["Al", 0.0073, 0.1975, 0.6555], ["Al", 0.0147, 0.9901, 0.856], ["O", 0.5618, 0.0264, 0.6228], ["Al", 0.8882, 0.8521, 0.4959], ["Al", 0.5736, 0.1019, 0.5078], ["O", 0.6119, 0.1458, 0.9904], ["O", 0.3589, 0.0295, 0.5746], ["Al", 0.0335, 0.1869, 0.7923], ["O", 0.4858, 0.4297, 0.4735], ["O", 0.3749, 0.9108, 0.7753], ["Al", 0.1841, 0.8137, 0.6838], ["O", 0.4735, 0.7371, 0.8409], ["O", 0.1246, 0.1673, 0.4622], ["Al", 0.4907, 0.7697, 0.5736], ["O", 0.8989, 0.3919, 0.9886], ["O", 0.7303, 0.5287, 0.9577], ["O", 0.0082, 0.2825, 0.6161], ["O", 0.0551, 0.2354, 0.5304], ["O", 0.3806, 0.878, 0.9798], ["O", 0.5764, 0.6989, 0.5355], ["O", 0.1111, 0.7558, 0.9536], ["O", 0.6069, 0.6174, 0.4548], ["O", 0.7889, 0.7434, 0.8143], ["Nb", 0.085, 0.081, 0.5079], ["Al", 0.3639, 0.4393, 0.5027], ["Nb", 0.5189, 0.3055, 0.6328], ["Al", 0.3637, 0.635, 0.8503], ["Al", 0.9706, 0.2324, 0.8713], ["O", 0.2275, 0.9266, 0.6517], ["O", 0.101, 0.9409, 0.7128], ["O", 0.3737, 0.3859, 0.9819], ["Nb", 0.2616, 0.0391, 0.9003], ["O", 0.3709, 0.4175, 0.552], ["Al", 0.4709, 0.5681, 0.7161], ["O", 0.5494, 0.271, 0.6918], ["O", 0.2828, 0.654, 0.8933], ["O", 0.5159, 0.0611, 0.8236], ["Nb", 0.7329, 0.7496, 0.5498], ["O", 0.1798, 0.5211, 0.96], ["O", 0.8507, 0.2365, 0.8403], ["O", 0.7421, 0.3122, 0.4837], ["O", 0.0587, 0.4358, 0.5494], ["O", 0.426, 0.5107, 0.836], ["Al", 0.151, 0.5876, 0.645], ["Al", 0.1323, 0.0226, 0.6705], ["Nb", 0.7854, 0.5446, 0.7085], ["O", 0.9581, 0.9457, 0.9688], ["O", 0.3827, 0.8222, 0.5388], ["O", 0.8351, 0.3238, 0.5573], ["O", 0.6402, 0.488, 0.5311], ["O", 0.6126, 0.8576, 0.7873], ["Al", 0.54, 0.0081, 0.8715], ["Al", 0.1065, 0.694, 0.4917], ["O", 0.0164, 0.0248, 0.5575], ["O", 0.4289, 0.842, 0.6191], ["O", 0.1176, 0.5736, 0.7534], ["O", 0.4187, 0.1957, 0.623], ["O", 0.1119, 0.6211, 0.4462], ["O", 0.9834, 0.3524, 0.8997], ["O", 0.6507, 0.3653, 0.8261], ["O", 0.3141, 0.3898, 0.8966], ["Al", 0.4199, 0.3951, 0.9319], ["Nb", 0.6578, 0.19, 0.9365], ["O", 0.5014, 0.5155, 0.9219], ["O", 0.6323, 0.3178, 0.5973], ["Al", 0.9059, 0.3305, 0.9414], ["O", 0.8518, 0.4122, 0.6976], ["O", 0.1915, 0.3433, 0.7461], ["O", 0.2349, 0.7716, 0.4779], ["O", 0.468, 0.6567, 0.6772], ["O", 0.0347, 0.6121, 0.6106], ["O", 0.2688, 0.6909, 0.8131], ["O", 0.8626, 0.4714, 0.8376], ["Nb", 0.3415, 0.7523, 0.7713], ["O", 0.2149, 0.0314, 0.9526], ["O", 0.5716, 0.7226, 0.9642], ["Al", 0.9012, 0.6729, 0.6213], ["Al", 0.5491, 0.474, 0.8129], ["O", 0.1307, 0.4866, 0.6792], ["Al", 0.8024, 0.5918, 0.8069], ["O", 0.9708, 0.2026, 0.9617], ["Al", 0.3688, 0.5013, 0.5926], ["O", 0.238, 0.369, 0.4834], ["O", 0.4085, 0.9874, 0.8931], ["O", 0.0131, 0.0463, 0.6393], ["O", 0.3962, 0.595, 0.5034], ["Al", 0.0636, 0.9777, 0.7617], ["O", 0.795, 0.492, 0.7676], ["O", 0.5708, 0.235, 0.5282], ["O", 0.929, 0.8202, 0.6197], ["O", 0.836, 0.8788, 0.5467], ["O", 0.217, 0.0029, 0.5121], ["O", 0.9649, 0.0916, 0.8924], ["O", 0.7673, 0.2955, 0.9271], ["O", 0.1813, 0.6386, 0.5335], ["O", 0.6325, 0.8314, 0.5867], ["Al", 0.552, 0.5787, 0.5029], ["Nb", 0.6894, 0.3398, 0.5359], ["O", 0.6387, 0.0105, 0.5385], ["O", 0.4599, 0.6602, 0.7576], ["O", 0.8778, 0.6618, 0.735], ["O", 0.6184, 0.4992, 0.7117], ["Nb", 0.2305, 0.334, 0.854], ["O", 0.0563, 0.7259, 0.6887], ["O", 0.6459, 0.5908, 0.8135], ["O", 0.2449, 0.7032, 0.6536], ["O", 0.6304, 0.8924, 0.8671], ["Al", 0.389, 0.7098, 0.6405], ["O", 0.4391, 0.4386, 0.6327], ["Al", 0.095, 0.3637, 0.5044], ["O", 0.6134, 0.1202, 0.892], ["Nb", 0.928, 0.9643, 0.5984], ["O", 0.8469, 0.8613, 0.4446], ["Al", 0.6054, 0.3551, 0.7318], ["O", 0.3904, 0.0535, 0.6798], ["O", 0.9955, 0.0414, 0.8053], ["O", 0.0856, 0.2346, 0.8376], ["O", 0.7739, 0.0678, 0.9518], ["O", 0.1338, 0.4546, 0.8418], ["O", 0.8123, 0.65, 0.5798], ["O", 0.5558, 0.0731, 0.7377], ["O", 0.4201, 0.645, 0.5933], ["Nb", 0.6212, 0.6106, 0.9316], ["Al", 0.8616, 0.2826, 0.7255], ["Al", 0.3534, 0.3549, 0.7609], ["O", 0.0184, 0.833, 0.7765], ["Al", 0.3119, 0.7075, 0.5169], ["O", 0.6782, 0.6755, 0.886], ["O", 0.9774, 0.9848, 0.4821], ["O", 0.9904, 0.7563, 0.5072], ["Al", 0.4637, 0.1502, 0.7078], ["Al", 0.9775, 0.3142, 0.569], ["O", 0.2262, 0.5261, 0.6043], ["Nb", 0.63, 0.7589, 0.8383], ["Al", 0.0044, 0.5263, 0.8482], ["O", 0.1295, 0.1199, 0.7589], ["Nb", 0.1526, 0.6334, 0.9233], ["O", 0.2337, 0.7669, 0.7319], ["O", 0.0284, 0.598, 0.8928], ["Nb", 0.7935, 0.3458, 0.8071], ["O", 0.9128, 0.1881, 0.6934], ["O", 0.9681, 0.6357, 0.8124], ["O", 0.4507, 0.0201, 0.4913], ["O", 0.3178, 0.3149, 0.8106], ["Nb", 0.4085, 0.0073, 0.6264], ["O", 0.8202, 0.6187, 0.6615], ["O", 0.5051, 0.3908, 0.7683], ["O", 0.79, 0.0282, 0.6057], ["O", 0.0003, 0.4124, 0.4709], ["Al", 0.6583, 0.9833, 0.5869], ["Al", 0.3542, 0.9688, 0.5278], ["O", 0.1601, 0.9726, 0.866], ["Al", 0.1926, 0.4758, 0.7234], ["O", 0.356, 0.2195, 0.734], ["Al", 0.9258, 0.066, 0.9437], ["Al", 0.2053, 0.2079, 0.726], ["O", 0.5213, 0.2858, 0.9443], ["O", 0.7633, 0.7421, 0.4947]]}, "structure_after_r2scan": {"lattice_angstrom": [[11.814, 0.0, 0.0], [0.0, 11.814, 0.0], [0.0, 0.0, 33.954]], "sites_fractional": [["Ga", 0.9566, 0.9535, 0.4265], ["Ga", 0.2248, 0.2623, 0.4366], ["Ga", 0.0203, 0.4932, 0.4293], ["Ga", 0.2215, 0.7254, 0.4248], ["Ga", 0.5095, 0.0096, 0.4362], ["Ga", 0.7151, 0.2316, 0.4383], ["Ga", 0.5306, 0.4947, 0.4269], ["Ga", 0.7279, 0.7295, 0.4401], ["As", 0.1277, 0.3728, 0.3852], ["Sb", 0.3659, 0.1301, 0.3962], ["As", 0.1146, 0.8682, 0.3885], ["Sb", 0.3787, 0.6158, 0.3898], ["As", 0.6305, 0.361, 0.3872], ["Sb", 0.8692, 0.1294, 0.3943], ["As", 0.6171, 0.8673, 0.3958], ["Sb", 0.8653, 0.6135, 0.3945], ["Ga", 0.0054, 0.2448, 0.3473], ["Ga", 0.2382, 0.0009, 0.349], ["Ga", 0.9978, 0.7382, 0.3479], ["Ga", 0.2422, 0.5002, 0.3453], ["Ga", 0.5022, 0.2434, 0.3476], ["Ga", 0.7374, 0.9986, 0.3505], ["Ga", 0.5078, 0.7503, 0.3483], ["Ga", 0.741, 0.4971, 0.3468], ["As", 0.125, 0.125, 0.3044], ["Sb", 0.375, 0.375, 0.3044], ["As", 0.125, 0.625, 0.3044], ["Sb", 0.375, 0.875, 0.3044], ["As", 0.625, 0.125, 0.3044], ["Sb", 0.875, 0.375, 0.3044], ["As", 0.625, 0.625, 0.3044], ["Sb", 0.875, 0.875, 0.3044], ["Ga", 0.0087, 0.0, 0.2609], ["Ga", 0.2413, 0.25, 0.2609], ["Ga", 0.0087, 0.5, 0.2609], ["Ga", 0.2413, 0.75, 0.2609], ["Ga", 0.5087, 0.0, 0.2609], ["Ga", 0.7413, 0.25, 0.2609], ["Ga", 0.5087, 0.5, 0.2609], ["Ga", 0.7413, 0.75, 0.2609], ["As", 0.125, 0.375, 0.2175], ["Sb", 0.375, 0.125, 0.2175], ["As", 0.125, 0.875, 0.2175], ["Sb", 0.375, 0.625, 0.2175], ["As", 0.625, 0.375, 0.2175], ["Sb", 0.875, 0.125, 0.2175], ["As", 0.625, 0.875, 0.2175], ["Sb", 0.875, 0.625, 0.2175], ["Ga", 0.0087, 0.25, 0.174], ["Ga", 0.2413, 0.0, 0.174], ["Ga", 0.0087, 0.75, 0.174], ["Ga", 0.2413, 0.5, 0.174], ["Ga", 0.5087, 0.25, 0.174], ["Ga", 0.7413, 0.0, 0.174], ["Ga", 0.5087, 0.75, 0.174], ["Ga", 0.7413, 0.5, 0.174], ["As", 0.125, 0.125, 0.1305], ["Sb", 0.375, 0.375, 0.1305], ["As", 0.125, 0.625, 0.1305], ["Sb", 0.375, 0.875, 0.1305], ["As", 0.625, 0.125, 0.1305], ["Sb", 0.875, 0.375, 0.1305], ["As", 0.625, 0.625, 0.1305], ["Sb", 0.875, 0.875, 0.1305], ["Ga", 0.0169, 0.9956, 0.0885], ["Ga", 0.242, 0.2452, 0.088], ["Ga", 0.0056, 0.5114, 0.0853], ["Ga", 0.2445, 0.7435, 0.0869], ["Ga", 0.5073, 0.0059, 0.0868], ["Ga", 0.736, 0.2524, 0.089], ["Ga", 0.5108, 0.5038, 0.0865], ["Ga", 0.7464, 0.748, 0.0847], ["As", 0.1269, 0.3728, 0.047], ["Sb", 0.3744, 0.1289, 0.0417], ["As", 0.141, 0.8819, 0.0454], ["Sb", 0.378, 0.6249, 0.0412], ["As", 0.6335, 0.382, 0.0438], ["Sb", 0.8729, 0.1209, 0.0503], ["As", 0.6264, 0.8822, 0.0446], ["Sb", 0.8955, 0.6522, 0.0359], ["Ga", 0.9841, 0.2666, 0.0106], ["Ga", 0.2801, 0.9702, 0.9989], ["Ga", 0.0267, 0.8165, 0.9906], ["Ga", 0.2647, 0.4661, 0.0044], ["Ga", 0.4986, 0.2711, 0.0024], ["Ga", 0.7249, 0.0287, 0.0046], ["Ga", 0.4867, 0.7868, 0.0029], ["Ga", 0.7863, 0.4829, 0.0053], ["O", 0.9574, 0.843, 0.8605], ["O", 0.2632, 0.1689, 0.8828], ["O", 0.3563, 0.4597, 0.7257], ["Al", 0.1258, 0.54, 0.5708], ["Nb", 0.5313, 0.9628, 0.778], ["O", 0.6221, 0.1104, 0.4553], ["O", 0.7375, 0.2708, 0.7496], ["Nb", 0.0488, 0.6787, 0.7407], ["O", 0.9459, 0.2604, 0.77], ["O", 0.1564, 0.1453, 0.6805], ["Al", 0.9444, 0.7566, 0.8217], ["Al", 0.0181, 0.176, 0.6547], ["Al", 0.0182, 0.9714, 0.8569], ["O", 0.5751, 0.0134, 0.6203], ["Al", 0.8942, 0.8437, 0.4962], ["Al", 0.5818, 0.0937, 0.5066], ["O", 0.616, 0.1406, 0.9905], ["O", 0.3707, 0.0133, 0.5746], ["Al", 0.0422, 0.166, 0.7921], ["O", 0.4945, 0.4229, 0.4733], ["O", 0.3883, 0.8931, 0.7731], ["Al", 0.2009, 0.7913, 0.6845], ["O", 0.4732, 0.7232, 0.8309], ["O", 0.1316, 0.1589, 0.462], ["Al", 0.4994, 0.7559, 0.5725], ["O", 0.901, 0.3868, 0.9855], ["O", 0.7282, 0.5222, 0.9566], ["O", 0.0174, 0.2619, 0.6155], ["O", 0.06, 0.2223, 0.5301], ["O", 0.3841, 0.8746, 0.9798], ["O", 0.5844, 0.683, 0.5353], ["O", 0.1184, 0.7473, 0.9534], ["O", 0.6116, 0.61, 0.4544], ["O", 0.7976, 0.7236, 0.8146], ["Nb", 0.0933, 0.0701, 0.507], ["Al", 0.3717, 0.4275, 0.5026], ["Nb", 0.5237, 0.2903, 0.6326], ["Al", 0.3707, 0.6184, 0.849], ["Al", 0.9765, 0.2159, 0.8702], ["O", 0.2361, 0.9073, 0.6541], ["O", 0.1013, 0.9167, 0.7143], ["O", 0.3735, 0.3718, 0.9828], ["Nb", 0.2667, 0.0224, 0.8998], ["O", 0.3824, 0.4022, 0.5516], ["Al", 0.4812, 0.5471, 0.7143], ["O", 0.558, 0.2547, 0.6911], ["O", 0.2896, 0.6456, 0.8915], ["O", 0.5241, 0.0417, 0.8236], ["Nb", 0.7407, 0.7322, 0.5489], ["O", 0.1931, 0.5137, 0.959], ["O", 0.8576, 0.214, 0.8389], ["O", 0.7516, 0.3001, 0.4837], ["O", 0.0667, 0.4208, 0.55], ["O", 0.4395, 0.4948, 0.8376], ["Al", 0.1608, 0.5737, 0.6453], ["Al", 0.1354, 0.9983, 0.6721], ["Nb", 0.7984, 0.5264, 0.7088], ["O", 0.9631, 0.9369, 0.9685], ["O", 0.3908, 0.8091, 0.5383], ["O", 0.8418, 0.3103, 0.558], ["O", 0.6509, 0.4759, 0.5304], ["O", 0.6265, 0.8428, 0.7848], ["Al", 0.5434, 0.9871, 0.8714], ["Al", 0.1118, 0.6825, 0.4916], ["O", 0.0275, 0.0084, 0.5568], ["O", 0.4423, 0.8256, 0.619], ["O", 0.1265, 0.5518, 0.7525], ["O", 0.4235, 0.1779, 0.6254], ["O", 0.116, 0.6147, 0.4452], ["O", 0.9843, 0.3427, 0.8961], ["O", 0.6575, 0.3451, 0.8241], ["O", 0.3208, 0.374, 0.896], ["Al", 0.42, 0.386, 0.9333], ["Nb", 0.6591, 0.1799, 0.9362], ["O", 0.4913, 0.5147, 0.9276], ["O", 0.636, 0.3006, 0.5972], ["Al", 0.9068, 0.3221, 0.9387], ["O", 0.8643, 0.3946, 0.697], ["O", 0.2007, 0.3225, 0.7449], ["O", 0.2396, 0.7612, 0.4784], ["O", 0.4853, 0.6396, 0.6765], ["O", 0.0441, 0.5963, 0.6108], ["O", 0.2736, 0.6638, 0.811], ["O", 0.8652, 0.4475, 0.8377], ["Nb", 0.3569, 0.7317, 0.7729], ["O", 0.2181, 0.0226, 0.9517], ["O", 0.5791, 0.7246, 0.9641], ["Al", 0.9107, 0.6571, 0.6212], ["Al", 0.5574, 0.4553, 0.812], ["O", 0.143, 0.4664, 0.6775], ["Al", 0.8141, 0.5711, 0.8072], ["O", 0.9739, 0.1965, 0.9596], ["Al", 0.3778, 0.487, 0.5918], ["O", 0.2452, 0.3586, 0.4835], ["O", 0.4105, 0.9648, 0.8918], ["O", 0.0227, 0.0258, 0.639], ["O", 0.4018, 0.5829, 0.504], ["Al", 0.0723, 0.9546, 0.7635], ["O", 0.8074, 0.4738, 0.7669], ["O", 0.575, 0.2271, 0.5268], ["O", 0.9392, 0.8037, 0.6192], ["O", 0.843, 0.8647, 0.5471], ["O", 0.2269, 0.9941, 0.5113], ["O", 0.9699, 0.077, 0.8921], ["O", 0.7703, 0.2823, 0.9239], ["O", 0.1864, 0.626, 0.5334], ["O", 0.6405, 0.8217, 0.5837], ["Al", 0.5587, 0.5635, 0.5021], ["Nb", 0.6972, 0.3272, 0.5353], ["O", 0.6565, 0.0078, 0.5365], ["O", 0.4689, 0.6373, 0.7558], ["O", 0.897, 0.6422, 0.7352], ["O", 0.6302, 0.4794, 0.7112], ["Nb", 0.2401, 0.3164, 0.8533], ["O", 0.0745, 0.7004, 0.687], ["O", 0.6551, 0.5716, 0.8113], ["O", 0.2625, 0.6835, 0.6541], ["O", 0.6305, 0.8693, 0.8652], ["Al", 0.405, 0.6924, 0.6401], ["O", 0.4442, 0.4234, 0.6328], ["Al", 0.1015, 0.3507, 0.5043], ["O", 0.6117, 0.0988, 0.8944], ["Nb", 0.9378, 0.9467, 0.597], ["O", 0.8474, 0.8563, 0.4457], ["Al", 0.6154, 0.3368, 0.7311], ["O", 0.4106, 0.027, 0.6804], ["O", 0.002, 0.0213, 0.8056], ["O", 0.0926, 0.2165, 0.8372], ["O", 0.7777, 0.0607, 0.9521], ["O", 0.1401, 0.4342, 0.8426], ["O", 0.8197, 0.6348, 0.5803], ["O", 0.5696, 0.0634, 0.7386], ["O", 0.4324, 0.6293, 0.5928], ["Nb", 0.6165, 0.6054, 0.9327], ["Al", 0.8729, 0.2643, 0.7246], ["Al", 0.3627, 0.3346, 0.7595], ["O", 0.0318, 0.8094, 0.7791], ["Al", 0.3171, 0.6955, 0.5167], ["O", 0.6635, 0.6554, 0.8835], ["O", 0.9838, 0.9751, 0.482], ["O", 0.9957, 0.7462, 0.5064], ["Al", 0.4755, 0.1321, 0.7071], ["Al", 0.9846, 0.2997, 0.5692], ["O", 0.2359, 0.5136, 0.6037], ["Nb", 0.6357, 0.7396, 0.8344], ["Al", 0.0073, 0.4974, 0.8528], ["O", 0.1406, 0.0972, 0.7598], ["Nb", 0.1611, 0.6252, 0.923], ["O", 0.2454, 0.7475, 0.7333], ["O", 0.0353, 0.5795, 0.8951], ["Nb", 0.8007, 0.3241, 0.806], ["O", 0.9231, 0.1694, 0.6925], ["O", 0.9734, 0.6106, 0.8168], ["O", 0.4605, 0.008, 0.4914], ["O", 0.3275, 0.3006, 0.8095], ["Nb", 0.4236, 0.9913, 0.6261], ["O", 0.8335, 0.6022, 0.6624], ["O", 0.5138, 0.3726, 0.7673], ["O", 0.8023, 0.0141, 0.6052], ["O", 0.0085, 0.4051, 0.4713], ["Al", 0.6727, 0.972, 0.5843], ["Al", 0.3628, 0.9565, 0.5274], ["O", 0.1639, 0.9551, 0.8662], ["Al", 0.2025, 0.4546, 0.7219], ["O", 0.3653, 0.1985, 0.7332], ["Al", 0.9291, 0.0572, 0.9438], ["Al", 0.2145, 0.1856, 0.7261], ["O", 0.5268, 0.2807, 0.944], ["O", 0.7698, 0.7285, 0.4945]]}, "definitions": "The barrier for holes is the channel's valence edge less the insulator's, and that for electrons is the insulator's conduction edge less the channel's. By our own rule, the glass's valence edge passes over one filled level for every 20 anions, which in oxides usually puts it 0.2 to 0.7 eV under the highest, and with nitrogen can put it further. Its conduction edge passes over up to as many empty levels that are spread over fewer than ten atoms.", "run_times": ["r²SCAN and HSE06 on the channel's crystal in our DFT code (8 atoms): 91 s on 16 vCPUs (AMD EPYC).", "melt, quench and vibrations of the glass with PET-MAD, 6 runs (112 atoms): 2,189 to 4,916 s each on 4 vCPUs (AMD EPYC).", "r²SCAN relaxation of the glass in our DFT code, 6 runs (112 atoms): 214 to 673 s each on 16 vCPUs (AMD EPYC, Intel Xeon).", "levels of the glass in our DFT code, once with HSE06 and twice with dielectric-dependent PBE0, 6 runs (112 atoms): 176 to 560 s each on 16 vCPUs (AMD EPYC, Intel Xeon).", "melt and quench of the insulator on the channel with PET-MAD, 10 runs (257 atoms): 615 to 1,809 s each on 16 vCPUs (AMD EPYC, Intel Xeon).", "r²SCAN relaxation of the stack in our DFT code, 10 runs (257 atoms): 225 to 417 s each on 16 vCPUs (AMD EPYC, Intel Xeon)."]}